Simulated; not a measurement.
{"formula": "Sc2AgSn3", "space_group": "C2/c", "property": "electric field gradients and quadrupole couplings", "method": {"name": "r²SCAN", "program": "dft", "known_error": "In our tests on 74 crystals, 83 quadrupole couplings of various elements lay typically 10% from the measured ones, and within 25% four times in five, though small ones can be far off."}, "notes": ["The gradients are for atoms at rest. Vzz is the tensor's principal value of largest size. A coupling is the size of eQVzz/h, for the isotope's tabulated quadrupole moment Q (Stone, IAEA, INDC(NDS)-0833, 2021). A site's number counts its element's sites in the structure's order.", "Spin–orbit coupling is left out, which can move the gradients at and beside Sn. In our tests it moved some heavy elements' by next to nothing, and Bi's in Bi₂Se₃ by over half."], "caution": "Some of these results are doubtful; see the notes after them.", "values": {"sites": {"Sc": {"Vzz_1e21_V_per_m2": 1.54, "asymmetry": 0.75, "Vzz_axis": "at 61° to its shortest bond (to Sn)", "isotope": "45Sc", "quadrupole_coupling_size_MHz": 8.18, "highest_NQR_line_MHz": 1.65}, "Ag": {"Vzz_1e21_V_per_m2": 3.67, "asymmetry": 0.56}, "Sn1": {"Vzz_1e21_V_per_m2": -24.3, "asymmetry": 0.52}, "Sn2": {"Vzz_1e21_V_per_m2": 18.3, "asymmetry": 0.89}}}, "structure": {"cell": {"a": 15.364, "b": 6.035, "c": 5.872, "beta": 100.21}, "sites": [["Sc", "8f", 0.1658, 0.134, 0.0856], ["Ag", "4e", 0, 0.4729, 0.25], ["Sn", "4e", 0, 0.9612, 0.25], ["Sn", "8f", 0.1633, 0.3667, 0.5756]], "relaxed_in": "r²SCAN", "starting_structure": "a calculated one from the Alexandria database"}, "ground_state": {"method": "r²SCAN", "program": "dft", "energy_above_hull_meV_per_atom": 104, "magnetic_order": "none"}, "notes_on_the_results": {"notes": ["At Ag, Sn1 and Sn2, a coarser mesh of k-points may change the gradient by up to a quarter, or by 0.04 × 10²¹ V/m² where it is small.", "Where the asymmetry is near 1, Vzz's sign and axis say little."]}, "run_times": {"this_property": ["r²SCAN single point with electric field gradients, 2 runs (12 atoms): 21 s (405 k-points) and 48 s (720 k-points) on 16 vCPUs (Intel Xeon)."]}}